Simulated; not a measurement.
{"formula": "EuPaO4", "space_group": "R-3m", "property": "magnetic ground state among collinear orders", "method": {"name": "r²SCAN", "program": "dft", "known_error": "On compounds whose moments are Eu's in our tests, it told rightly whether a magnet has a net moment or is an antiferromagnet in 40 of 65, gave a net moment to 25 of the 51 antiferromagnets, and gave moments to all 6 that have no magnetic order. Its competing phases and elements may have used any of our builds. Put on one zero, their energies agreed within 0.13 meV per atom in nine of ten, but about one magnetic run in fifty ended in another state."}, "notes": ["The moments are spins alone, and a site's is that within a sphere whose radius is about 0.4 of its atom's shortest bond.", "A label such as O2 counts that element's sites, in the structure's order.", "The values with spin–orbit coupling rest on a further run, with no atom moved and the spins started along c. All the others leave it out.", "Few compounds of Pa have been made, so a missing competing phase is likelier than usual.", "r²SCAN puts Eu's filled 4f levels too high, which narrows the gap of a compound of divalent Eu or closes it, and its volume can be 5% too small. It also binds trivalent Eu too weakly, by about 0.6 eV for each Eu atom beyond its usual error, in our test against measurement.", "Beside the open 4f shell of trivalent Ce, Eu or Yb, the gap in r²SCAN usually opens at the 4f levels, and was 4 to 8 times too narrow in our tests on five oxides.", "With spin–orbit coupling a gap in r²SCAN is usually too narrow, so it needn't be nearer the real one than the gap without."], "caution": "Some of these results are doubtful; see the notes after them.", "structure": {"cell": {"a": 3.881, "c": 18.42}, "sites": [["Eu", "3a", 0, 0, 0], ["Pa", "3b", 0, 0, 0.5], ["O", "6c", 0, 0, 0.1319], ["O", "6c", 0, 0, 0.3824]], "relaxed_in": "r²SCAN", "starting_structure": "a calculated one from the Alexandria database"}, "values": {"magnetic_order": "ferromagnetic", "kind_of_order_is_decided_in_this_method": false, "net_moment_μB_per_formula_unit": 6.0, "magnetisation_T": 0.87, "site_moments_μB": {"Eu": 6.01, "O2": -0.06}, "with_spin_orbit": {"sizes_of_spin_moments_μB": {"Eu": 5.98}, "net_spin_moment_μB_per_formula_unit": 5.98}, "without_it_on_the_same_k_points": {"sizes_of_spin_moments_μB": {"Eu": 6.01}, "net_spin_moment_μB_per_formula_unit": 6.0}, "list_of_orders": [{"order": "parallel spins", "energy_meV_per_magnetic_atom": 0}, {"order": "spins opposed in 2/3 of the Eu–Eu pairs at 3.88 Å, 2/3 at 6.54 Å and 2/3 at 6.72 Å", "energy_meV_per_magnetic_atom": 0.1}, {"order": "spins opposed in 2/3 of the Eu–Eu pairs at 3.88 Å, 1/3 at 6.54 Å and 1/3 at 6.72 Å", "energy_meV_per_magnetic_atom": 0.1}, {"order": "spins opposed in 2/3 of the Eu–Eu pairs at 3.88 Å, 1/3 at 6.54 Å and 2/3 at 6.72 Å", "energy_meV_per_magnetic_atom": 0.1}]}, "ground_state": {"method": "r²SCAN", "program": "dft", "energy_above_hull_meV_per_atom": 0}, "notes_on_the_results": {"notes": ["By their coarse meshes of k-points, the list's energies can be several meV off.", "The lowest orders that were compared lie within 1 meV per magnetic atom of each other, so in this method the crystal would order only below about 10 K, if at all, unless other pairs of spins couple more strongly.", "Its Eu has a moment of about 6 μB, which marks it as trivalent, or nearly so. The real trivalent ion has no moment in its ground state, since its orbital moment, which is left out here, cancels its spin. r²SCAN also puts its one empty majority-spin 4f level at or just above the Fermi level, which closes any real gap or makes it far too narrow.", "The magnetic order is undecided, since the lowest states are too close to rank with confidence. One of them has opposed spins and no net moment, and the values are for another.", "This is the lowest state found from six collinear starts. The list's distances and energies, per Eu, are from rougher runs with fewer k-points, on the structure relaxed from parallel spins. With the full k-points, and relaxed only where that promised a gain, the best other state lies 0.1 meV per Eu higher. The gap depends on the order: in r²SCAN and on the same k-points, another state, with opposed spins and no net moment, has a gap that is 0.20 eV wider. In the rougher runs, an opposed order at +0.2 meV per Eu has a gap in r²SCAN that is 0.29 eV wider than parallel spins'. The list leaves out further states, from +0.2 up."]}}